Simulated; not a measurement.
{"title": "Dissociative adsorption, on bare TiN(100): SiH₄ dissociates at its bond to H", "sort": "dissociative adsorption", "process": "Steps of this sort occur in chemical vapour and atomic layer deposition. These molecules and this surface are one of many combinations that were calculated for comparison, and need not be a working process.", "equation": "SiH₄ → SiH₃* + H*", "notation": "A star marks what is bound to the surface.", "surface": "bare TiN(100)", "molecules": ["SiH₄, silane"], "series": [{"series": "on several surfaces: SiH₄ dissociates at its bond to H", "what_changes": "the surface", "here": "bare TiN(100)"}, {"series": "on bare TiN(100): SiL₄ dissociates at its bond to L", "what_changes": "the ligand L", "here": "H"}], "method": {"slab": "The slab was cut from the bulk crystal, with 4 atomic layers. The lowest 2 are held at the bulk's places. The cell has r²SCAN+rVV10's own lattice constants. For this record DFT relaxed all but the 52 held atoms of the slab's 104 (Ti₅₂N₅₂), in a periodic cell of 10.77 by 10.77 Å at 90° (1.16 nm²) that is 22.5 Å high.", "dft": "Plane-wave PAW DFT in our DFT code, with a cutoff of 510 eV (around which the plane waves fade out), a 3×3 mesh of k-points centred on Γ, Gaussian smearing of 0.2 eV and a dipole correction. Each gas is one molecule in a box, at the same cutoff. Structures were converged on r²SCAN+rVV10's own forces, to 0.03 eV/Å unless a doubt says otherwise, by our optimiser, in which a learned potential only chooses the next point. Each energy is then a single point with a search for lower electronic states, magnetic ones included. The values in rev-vdW-DF2 and RPBE are such single points on r²SCAN+rVV10's structures, and not those methods' own minima or saddles. RPBE has no dispersion term, so can put a state that dispersion binds, as it does a large adsorbed molecule, far too high.", "search": "Paths were searched with the potential PET-MAD (PET-MAD-S 1.6, learned from r²SCAN without spin), with D3(BJ) added. From 8 choices of reacting atoms it relaxed 197 poses with the bonds half made, tried to climb from 24 of them to saddles, and drove the bonds from 20 other starts, and found 21 paths, repeats included. The choices were of these sorts: with the molecule's Si brought to an N atom bonded to five Ti, and its H to a Ti atom bonded to five N; over one Ti atom; with the molecule's Si brought to a Ti atom bonded to five N, and its H to a Ti atom bonded to five N; with only the ligand brought to a Ti atom bonded to five N. A second learned potential made 134 further searches for saddles and relaxed 200 poses of the adsorbed gas. 3 of the lowest paths were then tried in DFT. The record gives one that runs downhill from the gas if there is one, and otherwise the lowest, preferring those without side reactions. Each saddle has a negative curvature in DFT, and was followed down on both sides. A lower path, or another reaction altogether, may exist. Any barrier between the gas and the path's start wasn't searched for in DFT.", "zero_point_terms": "They are harmonic, from the vibrations of 15 atoms at and around the reacting bonds, with all the others held. Each is for r²SCAN+rVV10's own states, and needn't suit a method whose value is between others. ", "warnings": "The optimiser's points go through the program's interface for dynamics, which can warn of a trajectory's energy whenever the search jumps to an unrelated structure. A real change of electronic state at a given structure shows against its single point, and is then listed as a doubt."}, "known_errors": ["This sort of step missed our check against measurements. Against 10 barriers from the gas to the dissociation of H₂, CH₄ and NH₃ on elemental metals, derived from experiments, r²SCAN+rVV10 was off by 0.34 eV on average (55% of their mean size), and too low in 9. Of 24 differences over 0.3 eV between those cases, r²SCAN+rVV10 had the right sign in 24, and was off by 0.26 eV (35%) on average. Most of the references are for a rigid face, where ours relaxes. That of H₂ on Ru is on the way in from the gas, where ours is a later saddle. No precursor was checked.", "In 97 random steps of this kind, searched with one potential, a second search with twice the tries found a path more than 0.1 eV lower, or one with no barrier, in 16, where barriers averaged 0.9 eV. Three slower ones hadn't ended, and neither search can find a mechanism that wasn't among its routes.", "On our structures, mostly of non-metals, VASP's single points repeated 133 of r²SCAN+rVV10's barriers to 0.008 eV on average (1% of their mean size), and 159 reaction energies to 0.012 eV (1%). A finer k-mesh moved such values by under 0.01 eV on average (under 1%), and by 0.17 eV at most.", "Reactions weren't tested so.", "Energies are electronic ones, extrapolated to no smearing, with no zero-point, thermal or entropy terms and no spin–orbit coupling. They hold for this slab and coverage, and the slab's size wasn't varied for this case."], "doubts": ["Some of these results are doubtful; see the notes after them."], "reacting_bonds": {"site_and_mechanism": "with the molecule's Si brought to a Ti atom bonded to five N, and its H to a Ti atom bonded to five N", "bonds_to_break": ["Si105–H106"], "pairs_that_the_search_drew_together": ["Si105–Ti82", "H106–Ti86"]}, "outcome": "One saddle was found on the path.", "values": [{"quantity": "barrier", "definition": "The energy of the saddle less that of the adsorbed complex. The path itself starts 0.36 eV above the latter, and no barrier between those two was calculated.", "eV": {"r²SCAN+rVV10": 1.02, "rev-vdW-DF2": 0.96, "RPBE": 0.73}, "agreement": "The slab's 2 methods with dispersion span 0.06 eV, or 6% of r²SCAN+rVV10's value.", "zero_point_term_to_add_eV": {"r²SCAN+rVV10": -0.12}}, {"quantity": "saddle's energy from the gas", "definition": "The energy of the saddle less that of the reactants apart. It's negative where the saddle lies below the gas's level.", "eV": {"rev-vdW-DF2": 0.38, "RPBE": 0.96}, "zero_point_term_to_add_eV": {"r²SCAN+rVV10": -0.06}}, {"quantity": "reverse barrier", "definition": "The energy of the saddle less that of the path's end.", "eV": {"r²SCAN+rVV10": 0.45, "rev-vdW-DF2": 0.39, "RPBE": 0.43}, "agreement": "The slab's 2 methods with dispersion span 0.06 eV, or 13% of r²SCAN+rVV10's value.", "zero_point_term_to_add_eV": {"r²SCAN+rVV10": -0.03}}, {"quantity": "largest rise", "definition": "Each method's own largest rise from one state to a later one, between the reactants and the products, among the states that it calculated. In r²SCAN+rVV10 it's from the adsorbed complex to the saddle.", "eV": {"r²SCAN+rVV10": 1.02, "rev-vdW-DF2": 0.96, "RPBE": 0.96}, "agreement": "The slab's 2 methods with dispersion span 0.06 eV, or 6% of r²SCAN+rVV10's value.", "zero_point_term_to_add_eV": {"r²SCAN+rVV10": -0.12}}, {"quantity": "adsorption energy", "definition": "The energy of the adsorbed complex less that of the reactants apart. It's negative where the gas binds, before it reacts. Places near the reacting sites were searched, and DFT also began from the lowest pose of a separate search over the whole face.", "eV": {"r²SCAN+rVV10": -0.85, "rev-vdW-DF2": -0.58, "RPBE": 0.23}, "agreement": "The slab's 2 methods with dispersion agree on the sign, and span 0.27 eV, or 32% of r²SCAN+rVV10's value. RPBE, without dispersion, has the opposite sign to r²SCAN+rVV10.", "zero_point_term_to_add_eV": {"r²SCAN+rVV10": 0.07}}, {"quantity": "reaction energy", "definition": "The energy of the path's end less that of the reactants apart. It's negative where the step releases energy. The product is the minimum in which this path ends, and may not be the lowest.", "eV": {"rev-vdW-DF2": -0.01, "RPBE": 0.53}, "zero_point_term_to_add_eV": {"r²SCAN+rVV10": -0.02}}], "rate_constants": {"about": "log₁₀ of rates in s⁻¹ over one saddle at one site, by harmonic transition-state theory. Each takes its method's energies, and r²SCAN+rVV10's quantum vibrations of the atoms that the zero-point terms cover, with those under 50 cm⁻¹ raised to that. The spread is that of the methods with dispersion. It isn't the whole error, since tunnelling, other paths, anharmonic motion and the other atoms' entropy are left out. None is given where a barrier is too low for the theory, or from a molecule that the method binds by under 3kT. They haven't been checked against measurements, and aren't rates of growth or etching.", "tables": [{"of": "From the gas over the saddle. It's for a free site and an ideal gas at 1 Torr, and holds while adsorbed molecules mostly desorb again. None is given where they would mostly fill the site.", "rates": [{"celsius": 100, "log10_per_second": {"r²SCAN+rVV10": 1.0, "rev-vdW-DF2": -1.8, "RPBE": -9.6}, "spread_in_decades": 2.8}, {"celsius": 200, "log10_per_second": {"r²SCAN+rVV10": 1.4, "rev-vdW-DF2": -0.8, "RPBE": -7.0}, "spread_in_decades": 2.2}, {"celsius": 300, "log10_per_second": {"r²SCAN+rVV10": 1.7, "rev-vdW-DF2": -0.1, "RPBE": -5.2}, "spread_in_decades": 1.8}, {"celsius": 400, "log10_per_second": {"r²SCAN+rVV10": 1.9, "rev-vdW-DF2": 0.4, "RPBE": -4.0}, "spread_in_decades": 1.5}]}, {"of": "From the adsorbed complex over the saddle. The molecule can desorb instead, so this doesn't rank gases by how readily they react. ", "rates": [{"celsius": 100, "log10_per_second": {"r²SCAN+rVV10": 1.5, "rev-vdW-DF2": 2.4, "RPBE": null}, "spread_in_decades": 0.9}, {"celsius": 200, "log10_per_second": {"r²SCAN+rVV10": 4.3, "rev-vdW-DF2": 4.9, "RPBE": null}, "spread_in_decades": 0.6}, {"celsius": 300, "log10_per_second": {"r²SCAN+rVV10": 6.1, "rev-vdW-DF2": 6.6, "RPBE": null}, "spread_in_decades": 0.5}, {"celsius": 400, "log10_per_second": {"r²SCAN+rVV10": 7.3, "rev-vdW-DF2": 7.8, "RPBE": null}, "spread_in_decades": 0.5}]}, {"of": "Backwards from the path's end over the saddle.", "rates": [{"celsius": 100, "log10_per_second": {"r²SCAN+rVV10": 7.1, "rev-vdW-DF2": 8.0, "RPBE": 7.4}, "spread_in_decades": 0.9}, {"celsius": 200, "log10_per_second": {"r²SCAN+rVV10": 8.3, "rev-vdW-DF2": 9.0, "RPBE": 8.6}, "spread_in_decades": 0.7}, {"celsius": 300, "log10_per_second": {"r²SCAN+rVV10": 9.1, "rev-vdW-DF2": 9.7, "RPBE": 9.4}, "spread_in_decades": 0.6}, {"celsius": 400, "log10_per_second": {"r²SCAN+rVV10": 9.7, "rev-vdW-DF2": 10.2, "RPBE": 9.9}, "spread_in_decades": 0.5}]}]}, "notes": ["A separate search over sites and conformers found no product of this equation alone that lies more than 0.05 eV below this path's.", "rev-vdW-DF2's values are less sure, since the program warned of the path's start, the saddle and the path's end (density in vacuum).", "RPBE's values are less sure, since the program warned of the path's start, the saddle, the path's end and the adsorbed complex (density in vacuum)."], "states": {"about": "All of these are r²SCAN+rVV10's, unless a key names another method. An atom's number is its place in the cell, and a bonded neighbour is any atom within about 1.3 times the sum of the covalent radii, which at a saddle can be a mere contact. Energies count from the surface before the step, with any arriving gas far away. An imaginary wavenumber is from DFT's curvature along a direction that the optimiser's model gave, so its size is a lower limit. Stiff vibrations are the harmonic ones above 1300 cm⁻¹, of the atoms around the reacting bonds alone. Where a molecule has no bound empty level, its LUMO is a state of its box. A d band's centre is taken from 10 eV below the Fermi level to 5 eV above. The dipole is the whole cell's, and is positive where its positive end is on top.", "in_order": [{"state": "the surface before the step", "is": "a minimum", "bonded_neighbours_Å": {"Ti82": "N69 2.00, N104 2.12, N95 2.12, N103 2.12, N94 2.12", "Ti86": "N73 2.00, N93 2.12, N94 2.12, N95 2.12, N99 2.12"}, "bader_charges_e": {"Ti82": 1.84, "Ti86": 1.84}, "work_function_eV": 2.79, "d_band_centres_from_the_fermi_level_eV": {"Ti82": 0.6, "Ti86": 0.6}, "dipole_e_Å": -0.14}, {"state": "the arriving gas", "is": "a molecule of SiH₄", "lengths_Å": {"Si105–H106": 1.48}, "stiff_vibrations_per_cm": [2237, 2242, 2242, 2244], "bonded_neighbours_Å": {"Si105": "H106 1.48, H108 1.48, H107 1.48, H109 1.48", "H106": "Si105 1.48"}, "bader_charges_e": {"Si105": 2.77, "H106": -0.69}, "homo_lumo_gap_eV": {"r²SCAN+rVV10": 8.81}}, {"state": "the adsorbed complex", "is": "a minimum off the path, the lowest that was found with the gas whole, which may lie at another site", "energy_eV": -0.85, "lengths_Å": {"Si105–H106": 1.66, "Si105–N92": 1.75, "H106–Ti83": 1.95}, "stiff_vibrations_per_cm": [1428, 1451, 2026, 2062], "bonded_neighbours_Å": {"Ti83": "H106 1.95, N95 2.02, N70 2.07, N104 2.12, N96 2.14, N92 2.22", "N92": "Si105 1.75, Ti58 2.15, Ti83 2.22, Ti80 2.22, Ti79 2.23, Ti84 2.24", "Si105": "H109 1.51, H108 1.51, H107 1.66, H106 1.66, N92 1.75", "H106": "Si105 1.66, Ti83 1.95"}, "bader_charges_e": {"Ti83": 1.86, "N92": -2.08, "Si105": 2.87, "H106": -0.69, "sum over the atoms from the gas": 0.1}, "work_function_eV": 3.15, "dipole_e_Å": -0.39, "other_bonds_since_the_reactants": "Ti80–H107, Ti83–H106 and N92–Si105 formed"}, {"state": "the path's start", "is": "a minimum", "energy_eV": -0.48, "lengths_Å": {"Si105–H106": 1.55, "Si105–Ti82": 2.8, "H106–Ti86": 1.93}, "stiff_vibrations_per_cm": [1815, 1850, 2189, 2192], "bonded_neighbours_Å": {"Ti82": "H108 1.93, N69 2.07, N104 2.13, N103 2.13, N95 2.14, N94 2.14, Si105 2.80", "Ti86": "H106 1.93, N73 2.08, N99 2.13, N93 2.13, N94 2.14, N95 2.14, Si105 2.80", "Si105": "H109 1.49, H107 1.49, H108 1.55, H106 1.55, Ti82 2.80, Ti86 2.80", "H106": "Si105 1.55, Ti86 1.93"}, "bader_charges_e": {"Ti82": 1.79, "Ti86": 1.79, "Si105": 2.64, "H106": -0.72, "sum over the atoms from the gas": -0.19}, "work_function_eV": 3.0, "dipole_e_Å": -0.29, "other_bonds_since_the_reactants": "Ti82–H108 and Ti86–Si105 formed"}, {"state": "the saddle", "is": "a saddle", "lengths_Å": {"Si105–H106": 3.18, "Si105–Ti82": 3.0, "H106–Ti86": 2.17}, "imaginary_wavenumber_per_cm": 335, "stiff_vibrations_per_cm": [1805, 2112, 2124], "bonded_neighbours_Å": {"Ti82": "H108 2.04, N69 2.08, N94 2.11, N95 2.11, N103 2.15, N104 2.16, Si105 3.00", "Ti86": "N93 2.09, N99 2.09, N95 2.23, N94 2.24, N73 2.29, Si105 2.60", "Si105": "H107 1.50, H109 1.50, H108 1.56, Ti86 2.60, Ti82 3.00", "H106": "Ti85 1.90"}, "bader_charges_e": {"Ti82": 1.86, "Ti86": 1.83, "Si105": 1.65, "H106": -0.48, "sum over the atoms from the gas": -0.94}, "work_function_eV": 3.67, "dipole_e_Å": -0.72, "other_bonds_since_the_reactants": "Ti82–H108 and Ti85–H106 formed"}, {"state": "the path's end", "is": "a minimum", "lengths_Å": {"Si105–H106": 4.3, "Si105–Ti82": 3.02, "H106–Ti86": 3.58}, "stiff_vibrations_per_cm": [1559, 1783, 2103, 2116], "bonded_neighbours_Å": {"Ti82": "H108 2.04, N69 2.07, N95 2.13, N94 2.13, N103 2.13, N104 2.13, Si105 3.02", "Ti86": "N99 2.11, N93 2.11, N73 2.14, N94 2.15, N95 2.15, Si105 2.63", "Si105": "H107 1.50, H109 1.50, H108 1.57, Ti86 2.63, Ti82 3.02", "H106": "Ti85 1.75"}, "bader_charges_e": {"Ti82": 1.86, "Ti86": 1.83, "Si105": 1.62, "H106": -0.51, "sum over the atoms from the gas": -1.0}, "work_function_eV": 3.94, "dipole_e_Å": -0.9, "other_bonds_since_the_reactants": "Ti82–H108, Ti85–H106 and Ti86–Si105 formed"}]}, "structures": {"about": "Positions in Å of the reacting groups and the atoms that hold them, with the vacuum along +z. The slab is periodic in its plane, so two bonded atoms may be printed a cell apart. The minima and saddles are r²SCAN+rVV10's.", "the path's start": "N69 9.94 4.14 10.23; N73 12.43 2.48 10.23; Ti82 9.94 4.14 12.30; Ti85 14.92 0.83 12.24; Ti86 12.43 2.49 12.30; N93 12.85 0.40 12.38; N94 10.33 2.04 12.40; N95 12.04 4.59 12.40; N99 14.52 2.90 12.38; N103 7.85 3.72 12.38; N104 9.52 6.23 12.38; Si105 11.19 3.32 14.67; H106 12.41 2.49 14.23; H107 10.51 2.31 15.53; H108 9.95 4.14 14.23; H109 11.86 4.33 15.52", "the saddle": "N69 9.95 4.14 10.24; N73 12.43 2.48 10.28; Ti82 9.99 4.11 12.32; Ti85 14.88 0.85 12.38; Ti86 12.53 2.41 12.57; N93 12.78 0.36 12.28; N94 10.35 2.03 12.33; N95 12.05 4.58 12.33; N99 14.53 2.97 12.28; N103 7.88 3.72 12.39; N104 9.54 6.22 12.39; Si105 11.40 3.16 14.79; H106 13.95 1.47 13.91; H107 10.69 2.20 15.69; H108 10.15 4.00 14.35; H109 12.01 4.18 15.70", "the path's end": "N69 9.95 4.14 10.25; N73 12.43 2.49 10.26; Ti82 9.95 4.14 12.32; Ti85 14.91 0.83 12.48; Ti86 12.43 2.48 12.40; N93 12.83 0.41 12.38; N94 10.33 2.04 12.31; N95 12.03 4.59 12.32; N99 14.50 2.91 12.38; N103 7.87 3.72 12.39; N104 9.53 6.22 12.39; Si105 11.45 3.14 14.75; H106 14.99 0.77 14.22; H107 10.73 2.19 15.66; H108 10.19 3.98 14.34; H109 12.06 4.17 15.65"}, "notes_on_the_results": {"doubts": ["The program warned of the electronic state or energy of the path's start (density in vacuum).", "The program warned of the electronic state or energy of the saddle (density in vacuum).", "The program warned of the electronic state or energy of the path's end (density in vacuum).", "The program warned of the electronic state or energy of the adsorbed complex (density in vacuum)."]}, "run_times": ["search for the step's paths with the learned potential PET-MAD and D3(BJ) (109 atoms): 3,034 s on 16 vCPUs (AMD EPYC).", "first guesses at the step's saddles with the learned potential PET-MAD and D3(BJ) (109 atoms): 216 s on 16 vCPUs (Intel Xeon).", "searches for saddles and their ends with a learned potential, and not DFT, 3 runs (109 atoms): 15 to 268 s each on one shared H100.", "turning groups about their bonds, with no energies: 2 s on 4 vCPUs (AMD EPYC).", "relaxations with a learned potential, and not DFT, 2 runs (109 atoms): 21 to 50 s each on one shared H100.", "checks of the proposed structures with the learned potential PET-MAD and D3(BJ), 2 runs (109 atoms): 15 to 85 s each on 8 vCPUs (AMD EPYC, Intel Xeon).", "r²SCAN+rVV10 relaxation in our DFT code, with the learned potential PET-MAD choosing the steps, 6 runs (104 to 109 atoms): 167 to 591 s each on 16 vCPUs (AMD EPYC, AMD EPYC 9755, Intel Xeon).", "r²SCAN+rVV10 single point in our DFT code, with a search for lower electronic states, 9 runs (104 to 109 atoms): 489 to 1,250 s each on 16 vCPUs (AMD EPYC, AMD EPYC 9755, Intel Xeon).", "r²SCAN+rVV10 relaxation of a molecule in our DFT code, with the learned potential PET-MAD choosing the steps (5 atoms): 16 s on 8 vCPUs (AMD EPYC).", "r²SCAN+rVV10 single point of a molecule in our DFT code, with a search for lower electronic states (5 atoms): 19 s on 8 vCPUs (AMD EPYC).", "r²SCAN+rVV10 search for saddles and their ends in our DFT code, with the learned potential PET-MAD choosing the steps (109 atoms): 5,404 s on 16 vCPUs (Intel Xeon).", "search for the lowest product with the learned potential PET-MAD and D3(BJ) (109 atoms): 325 s on 16 vCPUs (AMD EPYC).", "rev-vdW-DF2 single point of a molecule in our DFT code, with a search for lower electronic states (5 atoms): 16 s on 8 vCPUs (AMD EPYC).", "RPBE single point of a molecule in our DFT code, with a search for lower electronic states (5 atoms): 9 s on 8 vCPUs (AMD EPYC).", "rev-vdW-DF2 single point in our DFT code, with a search for lower electronic states (104 atoms): 488 s on 16 vCPUs (AMD EPYC).", "RPBE single point in our DFT code, with a search for lower electronic states (104 atoms): 362 s on 16 vCPUs (AMD EPYC).", "rev-vdW-DF2 single points on 4 structures in our DFT code, with a search for lower electronic states (109 atoms): 2,604 s on 16 vCPUs (AMD EPYC 9755).", "RPBE single points on 4 structures in our DFT code, with a search for lower electronic states (109 atoms): 2,777 s on 16 vCPUs (AMD EPYC 9755).", "r²SCAN+rVV10 force constants by finite differences in our DFT code, 5 runs (104 to 109 atoms): 2,644 to 6,054 s each on 16 vCPUs (AMD EPYC, AMD EPYC 9755, Intel Xeon).", "r²SCAN+rVV10 force constants by finite differences in our DFT code (5 atoms): 67 s on 8 vCPUs (AMD EPYC).", "search for paths from the adsorbed complex with the learned potential PET-MAD and D3(BJ) (109 atoms): 1,522 s on 8 vCPUs (AMD EPYC 9755).", "r²SCAN+rVV10 search for a saddle in our DFT code, with the learned potential PET-MAD choosing the steps (109 atoms): 392 s on 16 vCPUs (Intel Xeon 6975P-C)."]}